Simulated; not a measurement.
{"formula": "HoVB4", "space_group": "Pbam", "property": "electric field gradients and quadrupole couplings", "method": {"name": "r²SCAN", "program": "our DFT code", "known_error": "In our tests on 74 crystals, 83 quadrupole couplings of various elements lay typically 10% from the measured ones, and within 25% four times in five, though small ones can be far off."}, "notes": ["The gradients are for atoms at rest. Vzz is the tensor's principal value of largest size. A coupling is the size of eQVzz/h, for the isotope's tabulated quadrupole moment Q (Stone, IAEA, INDC(NDS)-0833, 2021). A site's number counts its element's sites in the structure's order.", "In our tests on five metals of lanthanides with 4f in the core, each relaxed in both codes, our DFT code's and VASP's gradients at atoms other than the lanthanide and Pt differed by up to a quarter, and small ones and their asymmetries by more.", "Any hyperfine field from the 4f moments of Ho is left out.", "The remaining notes are on the crystal's structure and ground state.", "Ho is calculated as trivalent, with its 4f electrons held in the core, so their moment and levels are left out. Its PAW file is pslibrary's, regenerated with an added f projector that was set by agreement with VASP."], "caution": "Some of these results are doubtful; see the notes after them.", "structure": {"cell": {"a": 5.984, "b": 11.581, "c": 3.42}, "sites": [["Ho", "4g", 0.1241, 0.1515, 0], ["V", "4g", 0.1271, 0.4171, 0], ["B", "4h", 0.0233, 0.6922, 0.5], ["B", "4h", 0.1149, 0.5475, 0.5], ["B", "4h", 0.1357, 0.9676, 0.5], ["B", "4h", 0.2138, 0.8144, 0.5]], "relaxed_in": "r²SCAN", "starting_structure": "a calculated one from the Materials Project"}, "values": {"sites": {"Ho": {"Vzz_1e21_V_per_m2": null}, "V": {"Vzz_1e21_V_per_m2": 5.61, "asymmetry": 0.88, "isotope": "51V", "quadrupole_coupling_size_MHz": 7.06, "highest_NQR_line_MHz": 1.39}, "B1": {"Vzz_1e21_V_per_m2": -0.49, "asymmetry": 0.03, "Vzz_axis": "at 37° to its shortest bond (to B)", "isotope": "11B", "quadrupole_coupling_size_MHz": 0.486, "highest_NQR_line_MHz": 0.243}, "B2": {"Vzz_1e21_V_per_m2": -0.37, "asymmetry": 0.05, "Vzz_axis": "at 16° to its shortest bond (to B)", "isotope": "11B", "quadrupole_coupling_size_MHz": 0.36, "highest_NQR_line_MHz": 0.18}, "B3": {"Vzz_1e21_V_per_m2": -0.48, "asymmetry": 0.16, "Vzz_axis": "at 44° to its shortest bond (to B)", "isotope": "11B", "quadrupole_coupling_size_MHz": 0.471, "highest_NQR_line_MHz": 0.236}, "B4": {"Vzz_1e21_V_per_m2": 0.44, "asymmetry": 0.97, "isotope": "11B", "quadrupole_coupling_size_MHz": 0.429, "highest_NQR_line_MHz": 0.246}}}, "ground_state": {"method": "r²SCAN", "program": "our DFT code", "energy_above_hull_meV_per_atom": 0, "magnetic_order_without_4f_moments": "none"}, "notes_on_the_results": {"notes": ["In 10²¹ V/m², Vzz comes out as −6.99 (asymmetry 0.71) at Ho. That isn't given as a value, since the 4f electrons are frozen as a round shell, which leaves out their own gradient.", "By Löwdin's projections, B1's p orbital along the axis of Vzz holds 0.88 electrons, and the two across it 0.86 each on average; B3's p orbital along the axis of Vzz holds 0.88 electrons, and the two across it 0.86 each on average; B4's p orbital along the axis of Vzz holds 0.80 electrons, and the two across it 0.89 each on average. These counts move charge from anions to cations, so they compare only between sites with like neighbours, and to about 0.03 electron. In our tests an imbalance of under 0.2 electron followed the gradient poorly.", "At V, a coarser mesh of k-points may change the gradient by up to a quarter, or by 0.04 × 10²¹ V/m² where it is small.", "Where the asymmetry is near 1, Vzz's sign and axis say little."]}, "run_times": {"this_property": ["Our DFT code, r²SCAN single point with electric field gradients, 2 runs (24 atoms): 11 s (360 k-points) and 14 s (784 k-points) on 16 vCPUs (AMD EPYC).", "Our DFT code, r²SCAN single point (24 atoms, 360 k-points): 16 s on 16 vCPUs (AMD EPYC).", "Together these used 11 vCPU-minutes."]}}